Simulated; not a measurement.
{"formula": "NaInWF6", "space_group": "P-31c", "property": "refractive index and optical absorption", "method": {"name": "r²SCAN+U by independent particles, moved to HSE06's gap, without excitons, local fields, phonons or spin–orbit coupling", "program": "dft", "known_error": "We have no test on magnets, and in our tests on 54 other crystals with direct gaps over 1.2 eV, it missed the refractive index measured below the gap by 3% on average."}, "notes": ["In a magnet one shift for all transitions is crude, and those within an ion's own shell, which colour many such crystals, are missing. If p, d or f levels of W form a band edge, spin–orbit coupling mixes them, which can brighten a weak or forbidden transition, though not one that parity forbids.", "Spin–orbit coupling, which is left out, may change the gap and this spectrum.", "The onsets share the error of HSE06's gap. In our one test on a magnet of a 4d or 5d metal HSE06's gap was about 2 eV wider than the measured one, and in 44 magnetic insulators of 3d metals it missed by 0.7 eV on average.", "Coordinates of k are in the reciprocal axes of the conventional cell.", "The remaining notes are on the crystal's structure and ground state.", "The gap in r²SCAN+U may be too narrow, but a U on Mo or W can also open a gap in a crystal that is really a metal.", "The magnetic orders were compared without spin–orbit coupling, which is strong on W, and can change which is lowest.", "r²SCAN+U can choose the wrong magnetic order, or give one to a crystal that really has none."], "caution": "Some of these results are doubtful; see the notes after them.", "values": {"refractive_index_at_long_wavelengths": 1.64, "electronic_permittivity": 2.68, "refractive_index_at_589_nm": 1.68, "refractive_index_at_589_nm_by_polarisation": {"across c": 1.67, "along c": 1.68}, "birefringence_at_long_wavelengths": 0.011, "birefringence_at_589_nm": 0.009, "abbe_number": null, "onset_of_direct_absorption_at_1_per_μm_eV": 3.21, "onset_above_band_gap_eV": 1.35, "onset_of_direct_absorption_at_10_per_μm_eV": 4.71, "direct_absorption_at_589_nm_per_μm": 0.38, "efficiency_of_an_ideal_solar_cell_0.5_μm_thick_by_direct_absorption_percent": 4.9}, "structure": {"cell": {"a": 5.741, "c": 11.502}, "sites": [["Na", "2c", "1/3", "2/3", 0.25], ["In", "2b", 0, 0, 0], ["W", "2d", "2/3", "1/3", 0.25], ["F", "12i", 0.043, 0.3908, 0.6514]], "relaxed_in": "r²SCAN+U (U = 3 eV on W)", "starting_structure": "a calculated one from the Alexandria database"}, "ground_state": {"method": "r²SCAN+U", "program": "dft", "energy_above_hull_meV_per_atom": 131, "magnetic_order": "ferromagnetic", "kind_of_order_is_decided_in_this_method": false}, "notes_on_the_results": {"notes": ["Those differ slightly, which adds to the error of any difference between the runs, and can by itself fail a check.", "Every transition is moved down by 0.15 eV, which makes the least direct gap 1.89 eV, as in HSE06. The band gap in HSE06 is 1.86 eV, and without phonons nothing is absorbed between the two.", "The transition across r²SCAN+U's least direct gap, at a point near k = (0.66, −0.33, 0.31), is weak: its Kane energy 2|p|²/m is 0.03 eV, as a mean over polarisations (0.05 across c and 0.00 along c). That is summed over the 2 transitions within about 0.03 eV of the lowest. No transition at that point up to 3.0 eV higher has a mean Kane energy of 1 eV.", "Direct absorption that is under 1 per μm, but can still matter in a thick piece, begins at the least direct gap of 1.89 eV.", "The polarisations' onsets lie close together: their spread, from where one reaches 1 per μm to where all do, is 0.03 eV.", "Up to 9 eV, the mean ε₂, smoothed by 0.1 eV, has 6 peaks, of which the lowest in energy and the most prominent are 0.54 at 4.1 eV, 4.0 at 5.1 eV, 3.2 at 6.1 eV and 2.7 at 8.6 eV.", "Light of 589 nm lies above the direct gap, so the index there is the real part of a complex one, which we haven't tested and which can change fast with the wavelength. The mean index rises by 0.0171 from 656 to 486 nm, for an Abbe number of 39.5, which doesn't count, since the crystal absorbs at or near those wavelengths.", "Sunlight (AM1.5G) offers 18.0 mA/cm² above the band gap of 1.86 eV, of which a film 500 nm thick on a mirror, with no reflection at its front, absorbs 3.5. With only the radiative loss of a perfect absorber with that gap, a film's efficiency would be 4.9%.", "The remaining notes are on the crystal's structure and ground state.", "The lowest calculated mixture of competing phases rests on the fitted energy of W, with which that metal's compounds are usually off by 0.1 eV for each of its atoms, and seldom by over 0.3. Alloys and other metal-rich compounds of W are left out in r²SCAN+U, and one of them might lower the mixture.", "The magnetic order is undecided, since the lowest states are too close to rank with confidence.", "The gap depends on the order: in r²SCAN+U and on the same k-points, another state, with opposed spins and no net moment, has a gap that is 0.19 eV wider."]}, "run_times": {"this_property": ["HSE06 single point with band energies (18 atoms, 32 k-points, bands at 1 k-point, spin-polarised): 94 s on 16 vCPUs (Intel Xeon).", "PBEsol+U single point, 2 runs (18 atoms, 12 k-points, spin-polarised): 9 to 13 s each on 4 vCPUs (Intel Xeon).", "PBEsol+U search for the lowest filling of the orbitals (18 atoms, 12 k-points, spin-polarised, light settings): 92 s on 4 vCPUs (Intel Xeon).", "HSE06 single point with band energies (18 atoms, 32 k-points, bands at 1 k-point, spin-polarised): 35 s on 16 vCPUs (AMD EPYC).", "r²SCAN+U single point with independent-particle optics (18 atoms, 150 k-points, 75-point k-mesh for the optics, 155 bands, k·p interpolation between the k-points, spin-polarised): 37 s on 16 vCPUs (Intel Xeon).", "r²SCAN+U single point with independent-particle optics (18 atoms, 150 k-points, 1 k-point for the optics, 39 empty bands, spin-polarised): 40 s on 16 vCPUs (Intel Xeon).", "Together these used 63 vCPU-minutes."]}}